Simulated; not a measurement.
{"material": "Fm-3m Co₂MnSi(110) on P4/mmm TiAl(110)", "family": "joints between two conductors", "design": {"substrate": "TiAl", "film": "Co2MnSi", "fit": 1}, "method": "One abrupt interface between two stoichiometric slabs in vacuum, at 0 K, with the film strained to the substrate. Indices are on the axes of each space group's standard setting. Each crystal was relaxed beforehand in r²SCAN+rVV10 in VASP. The learned potential PET-MAD ranked its faces and endings, and with D3 chose the arrangement, and but for magnetic metals and some other magnets set the film's thinning and inner displacements and each slab's far face, which DFT holds as they are. r²SCAN+rVV10 in our DFT code (PAW, 480 eV, dipole correction) relaxed up to 6 Å on each side of the interface, and the same atoms of each slab alone, for up to three pairs of endings. The values are those of the pair with the highest work of separation less the cost of its two cuts, which is the potential's less what the bare slabs gain in DFT.", "check_against_measurements": {"summary": "The works were compared with published values for 30 pairs. The 6 pairs of solid elements, whose values rest on estimated surface energies, were 0.27 J/m² off (root mean square), but the 24 of a metal on a carbide, nitride or boride, mostly measured as liquid drops and then raised by 28% (the median by which the solid metals' calculated surface energies exceed their liquids' measured surface tensions), were 1.3 J/m² too high on average, and their differences hardly beat predicting none (1.15 against 1.26 J/m²). The work functions of 41 faces, nearly all of elements, were 0.31 eV off, and 0.11 eV too low on average. Works between other compounds, and the distance, are unchecked. About a fifth of the library was added after this comparison: most of its magnets, ordered alloys and semimetals, every crystal of over 24 atoms, and those with Pr, Nd or a noble gas.", "properties": {"work of separation": {"bar": "missed, with an error in a change of 1.18 J/m², against a bar of 0.45 and 1.44 for predicting no change", "least_change_taken_as_resolved": "1.45 J/m²"}, "contact potential": {"bar": "missed, with an error in a change of 0.41 eV, against a bar of 0.30 and 0.82 for predicting no change", "least_change_taken_as_resolved": "0.45 eV"}}}, "warnings": ["Nothing tests how far the two crystals would react in time, or whether this interface could be grown. Other faces, endings or oxygen contents can give very different values."], "substrate": {"formula": "TiAl", "space_group": "P4/mmm", "lattice_lengths_A": [2.806, 2.806, 4.061], "face": "(110)", "cells_in_the_ending": 1, "outer_planes_before_relaxing": "TiAl, TiAl at 2.0 Å", "on_the_relaxed_bare_face": "each element's outermost atom lies at a depth of 0.0 Å for Al and 0.0 Å for Ti", "bare_work_function_eV": 4.2}, "film": {"formula": "Co2MnSi", "space_group": "Fm-3m", "lattice_lengths_A": [5.573, 5.573, 5.573], "face": "(110)", "cells_in_the_ending": 1, "outer_planes_before_relaxing": "Co₂MnSi, Co₂MnSi at 2.0 Å", "on_the_relaxed_bare_face": "each element's outermost atom lies at a depth of 0.0 Å for Mn, 0.1 Å for Co and 0.2 Å for Si", "note": "The lattice lengths are the unstrained crystal's, and the bare levels the strained film's.", "bare_work_function_eV": 4.77}, "fit": "3 cells of Co₂MnSi(110) on 4 of TiAl(110), with [1-10] along [1-10], in 64.5 Å² and 120 atoms; the film is strained by +0.7% and −2.8% in the plane and +1.2% along its normal", "values": {"work_of_separation_J_per_m2": 3.72, "shortest_distance_across_A": 2.44, "contact_potential_eV": 0.57}, "standard_errors": {}, "definitions": {"work_of_separation_J_per_m2": "The energy to part the interface into two relaxed slabs, with the film still strained.", "shortest_distance_across_A": "The shortest distance between an atom of the substrate and one of the film.", "contact_potential_eV": "The film's work function less the substrate's, on the bare faces that join."}, "search": ["the learned potential PET-MAD, with D3's dispersion, relaxed 32 placings, and has a work of separation of 3.93 J/m² for this one", "TiAl ends, before relaxing and in one cell of its face, in TiAl, TiAl at 2.0 Å", "Co₂MnSi ends, before relaxing and in one cell of its face, in Co₂MnSi, Co₂MnSi at 2.0 Å", "TiAl's (110) is (100) on the fcc-like axes that are often used for it", "the potential has no spin, and was given Ni in place of Co", "in the search, ferromagnetic Co₂MnSi kept its bulk's structure throughout"], "other_endings": [], "bonding": "shortest distance across 2.44 Å (Co–Ti, the film's atom first); contacts within 1.17 times their covalent radii and 0.7 Å of both atoms' shortest: Co–Ti 9.3 per nm² at 2.44–2.78 Å, Co–Al 9.3 per nm² at 2.45–2.87 Å, Si–Ti 4.7 per nm² at 2.47–2.71 Å, Mn–Ti 4.7 per nm² at 2.48–2.69 Å, Mn–Al 3.1 per nm² at 2.62 Å, Si–Al 3.1 per nm² at 2.69 Å", "structure": {"cell_A": [[3.969, 0.0, 0.0], [0.0, 16.245, 0.0], [0.0, 0.0, 35.84]], "symbols": "Ti Al Ti Al Ti Al Ti Al Ti Al Ti Al Ti Al Ti Al Ti Al Ti Al Ti Al Ti Al Ti Al Ti Al Ti Al Ti Al Ti Al Ti Al Ti Al Ti Al Ti Al Ti Al Ti Al Ti Al Co Co Mn Si Co Co Mn Si Co Co Mn Si Co Co Mn Si Co Co Mn Si Co Co Mn Si Co Co Mn Si Co Co Mn Si Co Co Mn Si Co Co Mn Si Co Co Mn Si Co Co Mn Si Co Co Mn Si Co Co Mn Si Co Co Mn Si Co Co Mn Si Co Co Mn Si Co Co Mn Si", "substrate_atoms": 48, "positions_from_the_learned_potential_A": [[1.98, 16.24, 6.92], [3.97, 2.03, 6.92], [0.0, 16.24, 8.89], [1.98, 2.03, 8.85], [1.98, 16.24, 10.86], [3.97, 2.03, 10.85], [0.0, 0.0, 12.81], [1.98, 2.02, 12.83], [1.99, 0.0, 14.77], [3.96, 2.03, 14.83], [0.1, 0.01, 16.92], [2.0, 2.03, 16.74], [1.98, 4.06, 6.92], [3.97, 6.09, 6.92], [0.0, 4.06, 8.89], [1.98, 6.09, 8.85], [1.98, 4.06, 10.86], [3.97, 6.09, 10.85], [0.0, 4.05, 12.81], [1.99, 6.08, 12.81], [1.98, 4.06, 14.76], [0.01, 6.08, 14.78], [3.86, 4.14, 16.87], [2.02, 6.1, 16.76], [1.98, 8.12, 6.92], [3.97, 10.15, 6.92], [0.0, 8.12, 8.89], [1.98, 10.15, 8.85], [1.98, 8.12, 10.86], [3.97, 10.15, 10.85], [0.0, 8.12, 12.8], [1.99, 10.16, 12.82], [2.01, 8.12, 14.74], [0.01, 10.17, 14.79], [0.16, 8.13, 16.72], [2.02, 10.15, 16.76], [1.98, 12.18, 6.92], [3.97, 14.21, 6.92], [0.0, 12.18, 8.89], [1.98, 14.21, 8.85], [1.98, 12.18, 10.86], [3.97, 14.21, 10.85], [0.0, 12.19, 12.81], [1.98, 14.22, 12.83], [1.98, 12.19, 14.76], [3.96, 14.21, 14.83], [3.86, 12.11, 16.87], [2.0, 14.22, 16.74], [3.14, 12.19, 28.92], [3.14, 14.89, 28.92], [1.16, 13.54, 28.92], [1.16, 0.0, 28.92], [1.16, 14.89, 26.93], [1.16, 12.19, 26.93], [3.14, 0.0, 26.93], [3.14, 13.54, 26.93], [3.14, 12.19, 24.93], [3.14, 14.89, 24.93], [1.16, 13.54, 24.93], [1.16, 0.0, 24.93], [1.16, 14.89, 22.94], [1.16, 12.19, 22.94], [3.14, 0.0, 22.94], [3.14, 13.54, 22.94], [3.14, 12.19, 20.95], [3.14, 14.89, 20.95], [1.16, 13.54, 20.95], [1.16, 0.0, 20.95], [1.16, 14.89, 18.95], [1.16, 12.19, 18.95], [3.14, 0.0, 18.95], [3.14, 13.54, 18.95], [3.14, 6.77, 28.92], [3.14, 9.48, 28.92], [1.16, 8.12, 28.92], [1.16, 10.83, 28.92], [1.16, 9.48, 26.93], [1.16, 6.77, 26.93], [3.14, 10.83, 26.93], [3.14, 8.12, 26.93], [3.14, 6.77, 24.93], [3.14, 9.48, 24.93], [1.16, 8.12, 24.93], [1.16, 10.83, 24.93], [1.16, 9.48, 22.94], [1.16, 6.77, 22.94], [3.14, 10.83, 22.94], [3.14, 8.12, 22.94], [3.14, 6.77, 20.95], [3.14, 9.48, 20.95], [1.16, 8.12, 20.95], [1.16, 10.83, 20.95], [1.16, 9.48, 18.95], [1.16, 6.77, 18.95], [3.14, 10.83, 18.95], [3.14, 8.12, 18.95], [3.14, 1.36, 28.92], [3.14, 4.06, 28.92], [1.16, 2.71, 28.92], [1.16, 5.42, 28.92], [1.16, 4.06, 26.93], [1.16, 1.36, 26.93], [3.14, 5.42, 26.93], [3.14, 2.71, 26.93], [3.14, 1.36, 24.93], [3.14, 4.06, 24.93], [1.16, 2.71, 24.93], [1.16, 5.42, 24.93], [1.16, 4.06, 22.94], [1.16, 1.36, 22.94], [3.14, 5.42, 22.94], [3.14, 2.71, 22.94], [3.14, 1.36, 20.95], [3.14, 4.06, 20.95], [1.16, 2.71, 20.95], [1.16, 5.42, 20.95], [1.16, 4.06, 18.95], [1.16, 1.36, 18.95], [3.14, 5.42, 18.95], [3.14, 2.71, 18.95]], "relaxed_positions_A": [[1.98, 16.24, 6.92], [3.97, 2.03, 6.92], [0.0, 16.24, 8.89], [1.98, 2.03, 8.85], [1.98, 16.24, 10.86], [3.97, 2.03, 10.85], [0.02, -0.0, 12.8], [1.99, 2.03, 12.84], [2.03, -0.0, 14.77], [4.0, 2.02, 14.83], [0.27, -0.0, 16.83], [2.06, 2.0, 16.81], [1.98, 4.06, 6.92], [3.97, 6.09, 6.92], [0.0, 4.06, 8.89], [1.98, 6.09, 8.85], [1.98, 4.06, 10.86], [3.97, 6.09, 10.85], [0.0, 4.06, 12.82], [1.97, 6.09, 12.87], [1.97, 4.02, 14.81], [-0.04, 6.07, 14.89], [3.93, 3.96, 16.88], [1.88, 5.99, 16.85], [1.98, 8.12, 6.92], [3.97, 10.15, 6.92], [0.0, 8.12, 8.89], [1.98, 10.15, 8.85], [1.98, 8.12, 10.86], [3.97, 10.15, 10.85], [-0.02, 8.12, 12.85], [1.97, 10.15, 12.87], [1.92, 8.12, 14.85], [-0.04, 10.17, 14.89], [-0.05, 8.12, 16.97], [1.88, 10.25, 16.85], [1.98, 12.18, 6.92], [3.97, 14.21, 6.92], [0.0, 12.18, 8.89], [1.98, 14.21, 8.85], [1.98, 12.18, 10.86], [3.97, 14.21, 10.85], [0.0, 12.18, 12.82], [1.99, 14.21, 12.84], [1.97, 12.22, 14.81], [4.0, 14.22, 14.83], [3.93, 12.28, 16.88], [2.06, 14.24, 16.81], [3.17, 12.18, 29.01], [3.17, 14.89, 29.01], [1.18, 13.54, 29.01], [1.18, -0.0, 29.01], [1.18, 14.89, 27.02], [1.18, 12.18, 27.02], [3.17, -0.0, 27.02], [3.17, 13.54, 27.02], [3.17, 12.18, 25.02], [3.17, 14.89, 25.02], [1.18, 13.54, 25.02], [1.18, -0.0, 25.02], [1.17, 14.89, 23.01], [1.19, 12.19, 23.02], [3.16, -0.0, 23.02], [3.16, 13.54, 23.02], [3.19, 12.14, 21.04], [3.14, 14.91, 21.01], [1.18, 13.52, 21.0], [1.14, -0.0, 20.98], [1.0, 14.84, 18.94], [1.29, 12.15, 18.92], [2.92, -0.0, 18.94], [3.14, 13.5, 19.16], [3.17, 6.77, 29.01], [3.17, 9.48, 29.01], [1.18, 8.12, 29.01], [1.18, 10.83, 29.01], [1.18, 9.48, 27.02], [1.18, 6.77, 27.02], [3.17, 10.83, 27.02], [3.17, 8.12, 27.02], [3.17, 6.77, 25.02], [3.17, 9.48, 25.02], [1.18, 8.12, 25.02], [1.18, 10.83, 25.02], [1.19, 9.49, 23.05], [1.19, 6.75, 23.05], [3.18, 10.85, 23.07], [3.18, 8.12, 23.07], [3.21, 6.74, 21.12], [3.21, 9.5, 21.12], [1.23, 8.12, 21.11], [1.22, 10.83, 21.02], [1.29, 9.38, 19.06], [1.29, 6.87, 19.06], [3.3, 10.75, 19.0], [3.24, 8.12, 19.35], [3.17, 1.35, 29.01], [3.17, 4.06, 29.01], [1.18, 2.71, 29.01], [1.18, 5.41, 29.01], [1.18, 4.06, 27.02], [1.18, 1.35, 27.02], [3.17, 5.41, 27.02], [3.17, 2.71, 27.02], [3.17, 1.35, 25.02], [3.17, 4.06, 25.02], [1.18, 2.71, 25.02], [1.18, 5.41, 25.02], [1.19, 4.05, 23.02], [1.17, 1.36, 23.01], [3.18, 5.4, 23.07], [3.16, 2.7, 23.02], [3.14, 1.34, 21.01], [3.19, 4.1, 21.04], [1.18, 2.72, 21.0], [1.22, 5.42, 21.02], [1.29, 4.09, 18.92], [1.0, 1.4, 18.94], [3.3, 5.49, 19.0], [3.14, 2.74, 19.16]], "largest_force_eV_per_A": 0.068}, "run_times": ["structure search with the learned potential PET-MAD and D3 (120 atoms): 156 s on 16 vCPUs (AMD EPYC).", "r²SCAN+rVV10 relaxation of a slab in our DFT code, 5 runs (48 to 120 atoms): 44 to 3,947 s each on 16 vCPUs (Intel Xeon).", "r²SCAN+rVV10 single point of a slab in our DFT code (120 atoms): 671 s on 60 vCPUs (Intel Xeon).", "r²SCAN+rVV10 single point of a slab in our DFT code, 2 runs (48 to 72 atoms): 26 to 93 s each on 16 vCPUs (Intel Xeon).", "r²SCAN+rVV10 single point of a slab in our DFT code, with no result as it passed its time limit: 24,004 s on 16 vCPUs (Intel Xeon)."]}